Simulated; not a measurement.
{"material": "amorphous SiO₂/largely crystalline HfO₂ with an oxide layer of 75% Sn and 25% Lu", "family": "dipole layers between amorphous silica and largely crystalline hafnia", "design": {"dopant": "Lu", "codopant": "Sn", "share": 75}, "added_cations_1e14_per_cm2": {"Lu": 1.81, "Sn": 5.44}, "method": "Learned potentials made this structure. NEP89 quenched the two films, and PET-MAD relaxed them, and then, with every mass set to 25 u, melted the middle of the stack at 5000 K, held it at 3200 K for 4.5 ps, cooled it to 1400 K in 9 ps and then to 100 K, and relaxed it. r²SCAN at 500 eV (PAW, Γ point, dipole correction) then relaxed it for up to 12 steps, towards 0.12 eV/Å. Atoms tagged 0 stayed where the potentials put them, and those tagged 2 moved as one body. The undoped stacks' and crystalline oxides' values were calculated beforehand in the DFT code, with the same PAW files. A threshold shift is the vacuum step of a blank, which is the same stack with a layer of HfO₂, less this stack's.", "check_against_measurements": "This method missed its check: for six elements, differences between mean shifts were 0.32 V off, where 0.25 was allowed and predicting no change gives 0.44. That supports a large change's direction, and not its size. The other quantities are unchecked. No measured shift was compared for Lu. No measured shift was compared for Sn.", "limits": "There is no silicon channel, gate metal or fixed charge, and the layer was put at the interface by hand. The potentials have no explicit long-range electrostatics. PET-MAD's energies favour large dipoles more than r²SCAN's do, so it probably exaggerates differences between layers. The slab's free faces can set its gap. The melt's height is fixed by an assumed volume for each oxide, which the added thickness mostly repeats.", "note": "This is one small glass. Its step scatters from glass to glass by 0.6 to 1.2 V, depending on the layer, so only the mean of many is a prediction. A state's shares are as the DFT code divides it among the atoms, and another division would give other shares.", "zero_of_the_shifts": "The blank only adds HfO₂ to HfO₂, which should shift nothing, yet its vacuum step lies 0.26 ± 0.05 V from that of the stack with no layer, for an unknown cause. So the zero of these shifts is unsure by about that much, and those from the blank were mostly more negative than the measured ones. This layer's mean shift is negative from the blank and positive from the stack with no layer, so the calculation doesn't show which way it moves a threshold.", "threshold_shift_of_all_cells_V": {"mean": -0.09, "standard_error": 0.071, "cells": 122, "mean_from_the_stack_with_no_layer": 0.162}, "r2SCAN": {"vacuum_step_hafnia_less_silica_eV": -1.386, "slab_gap_eV": 3.32, "highest_filled_state_shares": {"O": 0.95, "Si": 0.0, "Hf": 0.05, "Sn": 0.01, "Lu": 0.0}, "lowest_empty_state_shares": {"O": 0.58, "Si": 0.02, "Hf": 0.13, "Sn": 0.26, "Lu": 0.01}, "threshold_shift_V": -0.236, "largest_force_left_eV_per_angstrom": 0.101, "dopants": {"Lu": {"effective_coordination_number": 5.36, "oxygen_bond_angstrom": 2.219, "share_of_its_oxygens_on_Si": 0.5, "share_of_its_oxygens_on_Hf": 0.5}, "Sn": {"effective_coordination_number": 5.08, "oxygen_bond_angstrom": 2.033, "share_of_its_oxygens_on_Si": 0.36, "share_of_its_oxygens_on_Hf": 0.64}}, "Si_O_Si_bridges": 39, "oxygens_on_one_Si": 18, "O_O_bonds": 0}, "structure_from_the_learned_potentials": {"cell_angstrom": [10.5, 10.5, 29.0], "elements": "O Si O Si O O O Si Si Si Si O O O O O O O Si O O O O O O O O Si Si O O O Si Si Si Si O O O O O Si O Si Si O O Si O O O Si Si Si O O Si O O O O O O O O O O Si Si O O Si O O O O Hf O Hf O Hf O O O O O O O Hf O O O O Hf O Hf Hf Hf Hf Hf O O O O O O O O Hf Hf O O O O O O O O Hf Hf O O Hf O Hf O O Hf O Hf O Hf O O Hf O Hf O Hf Hf O Hf O O Sn O O Lu O O Sn Sn O Sn O O Sn O O O Sn O O Lu O O O", "tags": "11100011011101111000110011011101001011001111000111100000000100000100000112211211111112122112122122112222121111211122211212222222211211212212112211111111111111111111111", "positions_angstrom": [[8.287, 4.194, 11.721], [4.537, 9.981, 14.622], [6.205, 2.891, 9.244], [8.991, 2.382, 6.294], [5.299, 9.043, 7.193], [9.316, 6.219, 5.208], [3.851, 2.599, 15.689], [8.005, 1.358, 11.902], [4.609, 7.704, 7.776], [3.336, 0.868, 12.374], [5.917, 4.354, 9.845], [1.784, 7.674, 11.073], [9.418, 9.768, 7.556], [9.446, 1.664, 12.646], [7.026, 5.459, 9.592], [0.299, 4.633, 12.043], [4.557, 5.049, 9.313], [3.86, 3.095, 8.082], [1.38, 1.75, 6.653], [6.755, 5.609, 5.201], [4.635, 0.58, 13.402], [4.391, 7.685, 9.391], [10.026, 8.776, 5.207], [5.055, 3.831, 5.942], [5.667, 4.281, 11.425], [8.095, 1.465, 10.279], [8.08, 2.36, 7.648], [3.946, 7.023, 13.911], [9.522, 5.236, 11.348], [2.676, 9.915, 12.541], [10.437, 7.407, 7.406], [7.753, 10.316, 12.405], [5.292, 5.45, 5.874], [2.692, 6.386, 6.225], [2.61, 0.746, 9.389], [8.342, 5.941, 8.834], [5.261, 8.002, 18.219], [9.599, 5.475, 9.74], [0.071, 2.704, 6.567], [8.96, 0.892, 5.59], [2.259, 4.929, 9.902], [3.194, 3.152, 14.262], [1.61, 10.129, 9.929], [0.896, 8.979, 10.806], [9.948, 10.167, 6.058], [8.339, 5.241, 7.393], [8.464, 3.611, 5.375], [7.286, 1.721, 8.898], [0.542, 0.47, 14.559], [4.181, 6.519, 12.393], [3.049, 9.87, 15.406], [4.161, 2.634, 6.559], [5.199, 0.071, 7.708], [8.218, 5.172, 5.774], [0.951, 0.298, 6.055], [2.693, 2.35, 5.888], [10.4, 7.28, 5.775], [2.547, 5.174, 7.318], [3.906, 0.121, 8.687], [10.154, 8.602, 9.865], [8.208, 7.57, 8.675], [5.4, 6.366, 7.241], [3.919, 6.022, 5.191], [6.625, 0.3, 8.416], [1.715, 1.569, 8.217], [3.275, 1.368, 10.801], [4.995, 1.237, 6.582], [9.597, 8.398, 8.406], [3.162, 4.442, 8.646], [3.12, 7.67, 7.119], [1.366, 6.71, 5.373], [6.846, 3.916, 12.448], [6.895, 2.828, 16.055], [1.839, 9.723, 23.805], [1.84, 6.225, 23.809], [4.603, 4.218, 17.609], [2.818, 2.836, 17.459], [1.837, 2.723, 23.805], [9.331, 8.366, 16.378], [10.265, 6.879, 17.091], [4.51, 0.943, 19.592], [4.611, 6.189, 15.175], [5.576, 9.676, 20.238], [3.193, 2.75, 19.446], [6.332, 0.942, 18.516], [4.244, 4.475, 21.796], [1.733, 4.45, 17.532], [9.493, 4.481, 21.794], [2.99, 7.974, 23.381], [7.65, 8.613, 17.482], [8.341, 9.697, 19.952], [9.497, 7.973, 21.796], [6.949, 5.482, 16.387], [2.986, 0.974, 23.378], [6.764, 0.976, 21.992], [7.013, 0.91, 16.635], [0.404, 9.723, 22.276], [5.654, 6.225, 22.28], [4.429, 4.476, 19.644], [7.066, 8.272, 19.425], [9.49, 0.98, 21.793], [1.519, 4.475, 21.991], [9.53, 9.727, 23.744], [9.528, 2.728, 23.745], [3.836, 0.848, 17.718], [9.532, 6.225, 23.751], [10.108, 8.481, 14.444], [8.994, 6.664, 12.022], [1.206, 6.144, 18.289], [8.946, 4.9, 19.791], [6.768, 4.476, 21.99], [0.205, 5.92, 20.037], [8.592, 2.917, 20.078], [0.342, 9.612, 17.009], [4.24, 0.975, 21.795], [7.091, 6.225, 23.808], [4.281, 9.726, 23.753], [1.404, 1.358, 17.418], [2.385, 9.913, 17.536], [8.235, 0.976, 23.377], [7.873, 6.497, 19.618], [4.281, 6.222, 23.749], [8.24, 7.974, 23.38], [1.524, 7.974, 21.989], [2.986, 4.473, 23.379], [7.088, 2.727, 23.806], [6.771, 7.974, 21.991], [5.65, 2.726, 22.279], [7.09, 9.724, 23.806], [7.96, 1.122, 19.761], [8.557, 0.016, 15.499], [5.652, 9.724, 22.28], [5.593, 2.735, 20.211], [2.936, 5.965, 19.576], [0.401, 2.725, 22.276], [9.69, 2.693, 15.567], [8.238, 4.476, 23.379], [1.515, 0.974, 21.989], [1.547, 9.14, 13.984], [0.403, 6.226, 22.28], [3.024, 9.766, 19.539], [5.374, 4.292, 15.652], [4.246, 7.98, 21.798], [4.278, 2.724, 23.748], [10.232, 1.0, 16.422], [4.536, 3.903, 13.807], [2.364, 7.884, 17.953], [0.181, 3.323, 13.652], [0.261, 9.452, 12.235], [1.885, 3.95, 14.661], [3.305, 6.542, 10.627], [8.327, 6.339, 13.807], [9.436, 4.433, 17.966], [8.548, 4.196, 16.28], [6.869, 2.303, 12.604], [9.487, 5.03, 14.687], [9.359, 10.242, 13.56], [2.404, 7.384, 14.188], [5.373, 6.258, 20.205], [8.732, 1.149, 17.825], [3.827, 7.806, 19.618], [5.695, 10.167, 15.74], [6.871, 4.865, 13.781], [6.01, 7.607, 16.26], [2.585, 2.087, 13.157], [4.847, 8.422, 14.177], [7.746, 7.737, 14.993]]}, "structure_after_r2SCAN": {"cell_angstrom": [10.5, 10.5, 29.0], "elements": "O Si O Si O O O Si Si Si Si O O O O O O O Si O O O O O O O O Si Si O O O Si Si Si Si O O O O O Si O Si Si O O Si O O O Si Si Si O O Si O O O O O O O O O O Si Si O O Si O O O O Hf O Hf O Hf O O O O O O O Hf O O O O Hf O Hf Hf Hf Hf Hf O O O O O O O O Hf Hf O O O O O O O O Hf Hf O O Hf O Hf O O Hf O Hf O Hf O O Hf O Hf O Hf Hf O Hf O O Sn O O Lu O O Sn Sn O Sn O O Sn O O O Sn O O Lu O O O", "tags": "11100011011101111000110011011101001011001111000111100000000100000100000112211211111112122112122122112222121111211122211212222222211211212212112211111111111111111111111", "positions_angstrom": [[8.336, 4.171, 11.651], [4.603, 9.982, 14.539], [6.196, 2.891, 9.207], [8.991, 2.382, 6.294], [5.299, 9.043, 7.193], [9.316, 6.219, 5.208], [3.94, 2.58, 15.619], [8.046, 1.357, 11.879], [4.609, 7.704, 7.776], [3.377, 0.859, 12.322], [5.926, 4.349, 9.826], [1.807, 7.674, 11.054], [9.418, 9.768, 7.556], [9.504, 1.648, 12.587], [7.023, 5.465, 9.587], [0.358, 4.611, 11.98], [4.56, 5.048, 9.312], [3.86, 3.095, 8.082], [1.38, 1.75, 6.653], [6.755, 5.609, 5.201], [4.699, 0.571, 13.314], [4.39, 7.688, 9.387], [10.026, 8.776, 5.207], [5.055, 3.831, 5.942], [5.702, 4.242, 11.403], [8.1, 1.476, 10.259], [8.08, 2.36, 7.648], [3.987, 7.02, 13.867], [9.576, 5.213, 11.294], [2.728, 9.904, 12.482], [10.437, 7.407, 7.406], [7.794, 10.316, 12.376], [5.292, 5.45, 5.874], [2.692, 6.386, 6.225], [2.61, 0.75, 9.372], [8.342, 5.941, 8.834], [5.315, 8.041, 18.118], [9.623, 5.461, 9.692], [0.071, 2.704, 6.567], [8.96, 0.892, 5.59], [2.262, 4.929, 9.899], [3.265, 3.138, 14.207], [1.623, 10.116, 9.887], [0.918, 8.976, 10.771], [9.948, 10.167, 6.058], [8.339, 5.241, 7.393], [8.464, 3.611, 5.375], [7.282, 1.722, 8.888], [0.606, 0.474, 14.497], [4.211, 6.498, 12.356], [3.12, 9.886, 15.322], [4.161, 2.634, 6.559], [5.199, 0.071, 7.708], [8.218, 5.172, 5.774], [0.951, 0.298, 6.055], [2.693, 2.35, 5.888], [10.4, 7.28, 5.775], [2.547, 5.174, 7.318], [3.906, 0.121, 8.687], [10.162, 8.59, 9.859], [8.208, 7.57, 8.675], [5.4, 6.366, 7.241], [3.919, 6.022, 5.191], [6.625, 0.3, 8.416], [1.715, 1.569, 8.217], [3.268, 1.386, 10.766], [4.995, 1.237, 6.582], [9.597, 8.398, 8.406], [3.162, 4.442, 8.646], [3.12, 7.67, 7.119], [1.366, 6.71, 5.373], [6.907, 3.915, 12.406], [6.966, 2.842, 15.979], [1.9, 9.759, 23.689], [1.901, 6.261, 23.694], [4.656, 4.238, 17.512], [2.865, 2.866, 17.358], [1.899, 2.759, 23.69], [9.391, 8.386, 16.31], [10.325, 6.894, 16.979], [4.577, 0.978, 19.48], [4.665, 6.196, 15.124], [5.656, 9.717, 20.129], [3.258, 2.785, 19.342], [6.394, 0.991, 18.42], [4.305, 4.511, 21.68], [1.799, 4.479, 17.456], [9.555, 4.517, 21.679], [3.051, 8.01, 23.265], [7.707, 8.609, 17.394], [8.418, 9.716, 19.829], [9.559, 8.009, 21.68], [7.013, 5.497, 16.302], [3.048, 1.01, 23.262], [6.826, 1.012, 21.876], [7.072, 0.926, 16.551], [0.465, 9.759, 22.16], [5.716, 6.261, 22.164], [4.486, 4.509, 19.539], [7.134, 8.29, 19.338], [9.552, 1.016, 21.677], [1.58, 4.511, 21.875], [9.592, 9.763, 23.628], [9.59, 2.764, 23.63], [3.883, 0.872, 17.627], [9.593, 6.261, 23.636], [10.168, 8.469, 14.373], [9.053, 6.642, 11.956], [1.272, 6.176, 18.184], [9.029, 4.924, 19.68], [6.83, 4.512, 21.874], [0.267, 5.964, 19.922], [8.732, 2.923, 19.94], [0.413, 9.628, 16.926], [4.302, 1.011, 21.68], [7.152, 6.261, 23.693], [4.342, 9.762, 23.638], [1.457, 1.385, 17.341], [2.446, 9.938, 17.444], [8.297, 1.012, 23.262], [7.94, 6.51, 19.511], [4.342, 6.258, 23.633], [8.302, 8.01, 23.264], [1.585, 8.01, 21.874], [3.048, 4.509, 23.264], [7.149, 2.763, 23.691], [6.832, 8.009, 21.876], [5.712, 2.762, 22.164], [7.151, 9.76, 23.69], [8.029, 1.146, 19.683], [8.617, 0.023, 15.424], [5.713, 9.76, 22.165], [5.672, 2.78, 20.097], [2.993, 6.001, 19.475], [0.462, 2.761, 22.161], [9.741, 2.703, 15.492], [8.3, 4.512, 23.263], [1.576, 1.01, 21.873], [1.596, 9.144, 13.931], [0.464, 6.262, 22.164], [3.098, 9.787, 19.436], [5.439, 4.299, 15.578], [4.307, 8.017, 21.683], [4.339, 2.76, 23.632], [10.288, 1.018, 16.349], [4.589, 3.908, 13.744], [2.418, 7.914, 17.85], [0.256, 3.306, 13.598], [0.306, 9.475, 12.192], [1.957, 3.923, 14.64], [3.319, 6.534, 10.609], [8.396, 6.354, 13.741], [9.526, 4.468, 17.856], [8.609, 4.215, 16.197], [6.937, 2.309, 12.611], [9.548, 5.04, 14.61], [9.41, 10.234, 13.507], [2.452, 7.389, 14.156], [5.43, 6.298, 20.09], [8.786, 1.145, 17.734], [3.888, 7.834, 19.509], [5.765, 10.167, 15.653], [6.933, 4.899, 13.709], [6.073, 7.632, 16.163], [2.639, 2.07, 13.124], [4.897, 8.419, 14.099], [7.809, 7.768, 14.898]]}, "run_times": ["melt and quench of 2 cells with the learned potential PET-MAD, 64 runs (167 atoms): 2,305 to 6,877 s each on 4 vCPUs (AMD EPYC, Intel Xeon).", "r²SCAN relaxation, 128 runs (167 atoms): 154 to 1,148 s each on 16 vCPUs (AMD EPYC, Intel Xeon).", "HSE06 single point, 4 runs (167 atoms): 559 to 958 s each on 16 vCPUs (AMD EPYC, Intel Xeon)."]}